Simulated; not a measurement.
{"formula": "CaZr4N5", "space_group": "Immm", "property": "relaxed structure and formation energy", "method": {"name": "r²SCAN", "program": "dft", "known_error": "On compounds other than oxides and halides in our tests, it missed measured formation enthalpies by 0.06 eV per atom and volumes by 1.6% on average. Its competing phases and elements may have used any of our builds. Put on one zero, their energies agreed within 0.13 meV per atom in nine of ten, but about one magnetic run in fifty ended in another state."}, "notes": ["A learned potential took the relaxation's first steps, and DFT finished it. No distortion of lower symmetry was looked for, except any that an order of spins or orbitals brings, so the crystal may be unstable against one.", "The hull is built from a list of measured and predicted phases of these elements, in the same method. Most of those were relaxed by a learned potential and then loosely by DFT, which in a few left the potential's cell as it was.", "In our tests the cohesive energies of 22 transition metals missed by 0.4 eV per atom on average, and a compound carries its elements' errors in proportion.", "The states at the Fermi level are averaged over about 0.1 eV.", "A label such as Zr1 counts that element's sites, in the structure's order.", "The formation energy is relative to fcc Ca, ω-Zr (lower in r²SCAN than its usual form) and N₂ molecules.", "Our list of phases has no other structure of this formula, so none was compared."], "structure": {"cell": {"a": 3.261, "b": 4.625, "c": 16.429}, "sites": [["Ca", "2a", 0, 0, 0], ["Zr", "4i", 0, 0, 0.2015], ["Zr", "4i", 0, 0, 0.4004], ["N", "2d", 0.5, 0, 0.5], ["N", "4j", 0.5, 0, 0.1081], ["N", "4j", 0.5, 0, 0.3009]], "relaxed_in": "r²SCAN", "before_relaxation": {"source": "a calculated one from the Alexandria database", "space_group": "Immm", "cell": {"a": 3.285, "b": 4.648, "c": 16.533}, "sites": [["Ca", "2a", 0, 0, 0], ["Zr", "4i", 0, 0, 0.2015], ["Zr", "4i", 0, 0, 0.4006], ["N", "2d", 0.5, 0, 0.5], ["N", "4j", 0.5, 0, 0.1075], ["N", "4j", 0.5, 0, 0.3006]]}}, "values": {"formation_energy_eV_per_atom": -1.854, "energy_above_hull_meV_per_atom": 29, "cohesive_energy_eV_per_atom": 6.73, "band_gap_eV": 0.0, "states_at_fermi_level_per_eV_per_atom": 0.26, "unenhanced_sommerfeld_coefficient_mJ_per_K2_per_mol_of_atoms": 0.61, "density_g_per_cm3": 6.37, "volume_Å3_per_atom": 12.39, "magnetic_order": "none", "dimensions_of_bonding": 3, "is_polar": false, "nearest_neighbours_Å": {"Zr–N": 2.24, "Ca–N": 2.31}, "neighbours": {"Ca": "6 N (2 at 2.31 and 4 at 2.41 Å) [CaN₆ octahedron, angles 85 to 95°]", "Zr1": "6 N (2 at 2.24 and 4 at 2.31 Å) and 11 Zr at 3.25 to 3.29 Å [ZrN₆ octahedron]", "Zr2": "6 N (4 at 2.31 and 2 at 2.32 Å), 8 Zr (2 at 3.26, 2 at 3.27 and 4 at 3.29 Å) and 4 Ca at 3.27 Å [ZrN₆ octahedron]", "N1": "4 Zr at 2.31 Å and 2 Ca at 2.31 Å", "N2": "4 Zr (2 at 2.24 and 2 at 2.32 Å) and 2 Ca at 2.41 Å", "N3": "6 Zr at 2.31 Å"}, "shortest_distances_of_other_pairs_Å": {"Ca–Ca": 3.26}, "lowest_mixture_of_other_formulas": [{"formula": "CaZr2N3", "space_group": "P-3m1", "share_of_atoms": 0.6, "formation_energy_eV_per_atom": -1.836, "structure_is_from": "our own calculations"}, {"formula": "ZrN", "space_group": "P6_3/mmc", "share_of_atoms": 0.4, "formation_energy_eV_per_atom": -1.953, "structure_is_from": "our own calculations"}], "energy_above_that_mixture_meV_per_atom": 29}, "notes_on_the_results": {"notes": ["Through its 6 N, Ca shares edges with 2 Ca and 10 Zr, and corners with 2 Ca (Ca–N–Ca 180°) and 4 Zr. Through its 6 N, Zr1 shares edges with 1 Ca and 11 Zr, and corners with 2 Ca and 4 Zr (Zr–N–Zr 178 to 180°). Through its 6 N, Zr2 shares edges with 4 Ca and 8 Zr, and corners with 6 Zr (Zr–N–Zr 173 to 180°).", "The ZrN in the mixture lies 16 meV per atom below a measured form, which is in space group Fm-3m (COD 1538058).", "The relaxed crystal is itself among the listed phases, one from Alexandria.", "No lower state came from starting with parallel spins."]}, "run_times": {"relaxation_and_ground_state": ["The learned potential PET-MAD, first guess at the structure, which DFT may not use (10 atoms): 19 s on 4 vCPUs (Intel Xeon).", "r²SCAN single point, 5 runs (10 atoms): from 9 s (336 k-points, light settings) to 19 s (675 k-points) on 4 vCPUs (AMD EPYC), summing to 70 s.", "r²SCAN relaxation, 2 runs (10 atoms): 9 s (336 k-points, 6 steps) and 13 s (675 k-points, 5 steps) on 16 vCPUs (AMD EPYC).", "r²SCAN single point with band energies (10 atoms, 400 k-points, bands at 286 k-points): 13 s on 16 vCPUs (AMD EPYC).", "Together these used 15 vCPU-minutes."]}}